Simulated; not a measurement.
{"formula": "Fe3RhIr2", "space_group": "Cmmm", "property": "Mössbauer parameters", "of": {"nucleus": "193Ir"}, "method": {"name": "r²SCAN", "program": "dft", "known_error": "These runs use the DFT code's usual PAW data, as the ground state did."}, "notes": ["The hyperfine field rests on the calculated magnetic order, leaves out its orbital and dipolar parts, which can be as large, and isn't given as a value. It has hardly been tested at this nucleus, and may be several times off.", "Spin–orbit coupling is left out, which can move the gradients at and beside Ir. In our tests it moved some heavy elements' by next to nothing, and Bi's in Bi₂Se₃ by over half.", "The gradients are those of the magnetic state, whose order, uneven filling of the orbitals or slight distortion can give a site a gradient or an asymmetry that the structure's symmetry forbids.", "The remaining notes are on the crystal's structure and ground state.", "r²SCAN puts the magnetic metals Cr, Fe and Co too low in energy beside many of their compounds, so one that has been made can seem unstable, most of all where that element is among its competing phases.", "r²SCAN can give a metal moments that are too large, or that the real one lacks, and can choose the wrong order."], "caution": "The crystal's structure or ground state is in some doubt; see the notes after the results.", "values": {"sites": {"Ir": {"isomer_shift_mm_per_s": 0.2, "quadrupole_splitting_mm_per_s": 0.25, "Vzz_1e21_V_per_m2": 1.59, "asymmetry": 0.3, "Vzz_axis": "along c", "contact_hyperfine_field_T": null}}}, "structure": {"cell": {"a": 4.219, "b": 12.652, "c": 2.994}, "sites": [["Fe", "2a", 0, 0, 0], ["Fe", "4i", 0, 0.3335, 0], ["Rh", "2c", 0.5, 0, 0.5], ["Ir", "4j", 0, 0.1662, 0.5]], "relaxed_in": "r²SCAN", "starting_structure": "a calculated one from the Alexandria database"}, "ground_state": {"method": "r²SCAN", "program": "dft", "energy_above_hull_meV_per_atom": 4, "magnetic_order": "antiferromagnetic"}, "notes_on_the_results": {"notes": ["The parameters are for atoms at rest. Velocities are for the γ ray of 73 keV. The splitting has the sign of eQVzz, for the ground level's tabulated quadrupole moment Q of +751 mb (Stone, IAEA, INDC(NDS)-0833, 2021).", "At Ir the calculation gives a contact hyperfine field of zero.", "By Löwdin's projections in the DFT code, Ir's d orbitals hold 8.14 electrons, and dxy + dx²−y² − (dxz + dyz)/2 − dz² is +0.02, with z along the axis of Vzz. These counts move charge from anions to cations, so they compare only between sites with like neighbours, and to about 0.03 electron. A positive imbalance makes Vzz more positive, but uneven p orbitals, which aren't counted, often outweigh it.", "The isomer shift is against Ir metal, from the density at the nucleus by a straight line that is fitted to the measured shifts of 7 sites. So few sites make the known error itself unsure, and five of them are complex ions, which we calculated in salts of our own choice.", "The remaining notes are on the crystal's structure and ground state.", "The crystal's relaxation moved far from the starting structure."]}, "run_times": {"this_property": ["r²SCAN single point with electric field gradients (12 atoms, 1,125 k-points, spin-polarised): 1.7 min on 16 vCPUs (Intel Xeon).", "r²SCAN single point with electric field gradients on a coarser k-mesh as a check (12 atoms, 540 k-points, spin-polarised): 3.2 min on 4 vCPUs (Intel Xeon).", "r²SCAN single point (12 atoms, 540 k-points, spin-polarised): 49 s on 16 vCPUs (Intel Xeon).", "Together these used 53 vCPU-minutes."]}}